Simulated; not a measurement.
{"formula": "CdAl2Se4", "space_group": "I-4", "property": "piezoelectric response", "method": {"name": "r²SCAN+rVV10, from the Berry phases and stresses of strained cells, the Born charges and the vibrations at Γ, at 0 K, with the response to a field in r²SCAN", "program": "dft", "known_error": "In our tests of r²SCAN on three crystals like wurtzite, d₃₃ was 2 to 20% from the measured one, and a soft crystal's coefficients, or those whose electrons' and atoms' parts largely cancel, can be much further off."}, "notes": ["The coefficients are the independent ones of one domain, in Voigt's notation, with x along a and y in the plane of a and b. e is for a held strain, and d for a free crystal. Both change sign in the inverted crystal.", "The remaining notes are on the crystal's structure and ground state.", "The gap in r²SCAN+rVV10 is typically 20 to 30% too narrow, by our tests."], "caution": "The crystal's structure or ground state is in some doubt; see the notes after the results.", "structure": {"cell": {"a": 5.774, "c": 10.72}, "sites": [["Cd", "2a", 0, 0, 0], ["Al", "2b", 0, 0, 0.5], ["Al", "2c", 0, 0.5, 0.25], ["Se", "8g", 0.2343, 0.228, 0.3623]], "relaxed_in": "r²SCAN+rVV10", "starting_structure": "a measured one from the Crystallography Open Database"}, "values": {"largest_longitudinal_e_C_per_m2": 0.25, "largest_longitudinal_d_pC_per_N": 4.2, "largest_shear_d_pC_per_N": 8.3, "size_of_hydrostatic_d_pC_per_N": 0.0, "largest_longitudinal_g_mV_m_per_N": 55.3, "largest_thickness_coupling_k2_percent": 1.0, "largest_shear_thickness_coupling_k2_percent": 2.1, "largest_clamped_film_e31f_C_per_m2": 0.22, "largest_harvesting_figure_GPa": 0.65, "e_C_per_m2": {"e14": -0.21, "e15": -0.06, "e31": -0.04, "e36": -0.2}, "d_pC_per_N": {"d14": -6.6, "d15": -1.8, "d31": -1.5, "d36": -7.7}, "elastic_constants_GPa": {"C11": 59.2, "C12": 26.8, "C13": 35.2, "C33": 56.9, "C44": 32.3, "C66": 27.1, "C16": -1.5}}, "ground_state": {"method": "r²SCAN+rVV10", "program": "dft", "energy_above_hull_meV_per_atom": 0, "magnetic_order": "none"}, "notes_on_the_results": {"notes": ["The longitudinal e is largest in size along (x, y, z) = (0.64, 0.51, 0.58), at −0.25 C/m². Of that, +0.57 comes from the electrons with the atoms held, and −0.82 from the atoms' shifts.", "A plate's most nearly longitudinal thickness vibration has a coupling k² of up to 1.0%, with the plate's normal along (x, y, z) = (0.67, 0.50, 0.55). Along it, the static permittivity with the cell held is 8.4, and the stiffness against stretching is 81 GPa. A shear thickness vibration's k² is up to 2.1%, with the normal along (x, y, z) = (0.10, 0.72, 0.69). Its motion is along (x, y, z) = (0.99, −0.10, −0.08), with an e of 0.21 C/m² in size and a stiffness at zero field of 28.9 GPa. The static permittivity along that normal is 8.4.", "In a film that its substrate holds in the plane, the transverse coefficient e₃₁,f, which is the charge on its faces for a stretch in the plane, is up to 0.22 C/m² in size, with the film's normal along (x, y, z) = (0.09, 0.99, 0.06). With that normal, e₃₁,f is −0.22 C/m² for a stretch along (x, y, z) = (0.70, −0.11, 0.70), against +0.21 for one across that. Of the −0.22, +0.48 comes from the electrons with the atoms held, and −0.70 from the atoms' shifts. The harvesting figure e₃₁,f²/ε is up to 0.65 GPa, with the normal along (x, y, z) = (0.10, 0.99, 0.06), where the film's relative permittivity is 8.5.", "In size, the largest longitudinal d is 4.2 pC/N, along (x, y, z) = (0.66, 0.48, 0.58). The largest voltage coefficient g of a plate with electrodes on its faces, which is d over the free crystal's permittivity, both along its normal, is 55.3 mV m/N, along (x, y, z) = (0.66, 0.48, 0.58). The largest shear coefficient of any cut is 8.3 pC/N in size, with the field along c, and the shear in the plane normal to the field. The crystal isn't polar, so an equal pressure on all sides gives no polarisation.", "The remaining notes are on the crystal's structure and ground state.", "Learned potentials relaxed some other structures of this formula and put them higher, and DFT didn't calculate them, so one may still be lower."]}, "run_times": {"this_property": ["r²SCAN+rVV10 finite-difference Γ-point phonons with their ground state (7 atoms, 5×5×5 k-mesh): 41 s on 16 vCPUs (AMD EPYC).", "r²SCAN DFPT permittivity and Born charges with their ground state (7 atoms, 5×5×5 k-mesh, further k-points of its own for the field's response): 24 s on 16 vCPUs (AMD EPYC).", "r²SCAN+rVV10 single point with Berry-phase polarisation, 5 runs (7 atoms, 5×5×5 k-mesh): 12 to 29 s each on 4 vCPUs (AMD EPYC), summing to 1.7 min.", "Together these used 24 vCPU-minutes."]}}